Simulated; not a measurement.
{"formula": "Sr2LaTa3O11", "space_group": "Immm", "property": "point defect", "of": {"defect": "O vacancy", "site": ["O", "8l", 0, 0.2376, 0.1948]}, "method": {"name": "r²SCAN supercell at one k-point, searched from several starting structures in PBEsol, corrected for its size, and set against HSE06's band edges", "program": "VASP 6.6.1, with our DFT code for the band edges and the permittivity, and pydefect 0.10.1 for the correction", "known_error": "Seven anion vacancies' levels were 0.6 eV from measured ones on average; formation energies were 0.5 eV off for Schottky and Frenkel pairs, nearly all in halides, and a like calculation of neutral oxygen vacancies was 0.8 eV off."}, "notes": ["The band edges are HSE06's, by our DFT code, 4.6 eV apart. Aligned by the mean electrostatic potential, HSE06's valence-band top lies 0.71 eV below r²SCAN's, and its conduction-band bottom 0.28 eV above r²SCAN's, whose gap is 3.57 eV with the supercell's settings. These values leave out spin–orbit coupling, which narrows the ground state's gap by 0.08 eV. Unless it is said below, a deep level stays put while those edges move, so its depth changes by that edge's shift.", "The remaining notes are on the crystal's structure and ground state.", "In a wide-gap oxide of Ti, V, Nb, Ta, Mo or W, the gap in r²SCAN is typically 0 to 15% below the measured edge of absorption, by our tests."], "caution": "Some of these results are doubtful; see the notes after them.", "values": {"stable_charges": null, "transition_levels": null, "formation_energy_with_fermi_level_at_valence_band_top_eV": null, "formation_energy_with_fermi_level_in_mid_gap_eV": null}, "structure": {"cell": {"a": 3.956, "b": 5.705, "c": 21.598}, "sites": [["Sr", "4i", 0, 0, 0.2962], ["La", "2b", 0, 0.5, 0.5], ["Ta", "2d", 0.5, 0, 0.5], ["Ta", "4i", 0, 0, 0.1356], ["O", "2c", 0.5, 0.5, 0], ["O", "4j", 0.5, 0, 0.1207], ["O", "8l", 0, 0.2366, 0.0596], ["O", "8l", 0, 0.2376, 0.1948]], "relaxed_in": "r²SCAN", "starting_structure": "a calculated one from the Materials Project"}, "ground_state": {"method": "r²SCAN", "program": "our DFT code", "energy_above_hull_meV_per_atom": 24, "magnetic_order": "none"}, "notes_on_the_results": {"notes": ["By its imaginary polar vibration the perfect crystal would distort at 0 K, and these numbers are for the undistorted form.", "Charges from +2 to 0 were calculated, in a supercell of 68 atoms whose images lie 9.8 Å apart. There, at one mean-value k-point, away from Γ, VASP relaxed seven defect structures with PBEsol, and then, with r²SCAN, the best at each charge that the defect held. A relaxation stops, often at its first step in the second functional, once it is predicted to gain under 4 meV more in the first or 8 meV in the second, and that gain is counted. One that runs out of steps may have up to 50 meV left. The size correction (after Kumagai and Oba) uses a static permittivity taken as 18 to over 200 by axis. In our DFT code's perturbation theory with r²SCAN a polar vibration is imaginary, at 44i cm⁻¹, so the crystal has no static permittivity of its own, and that vibration is taken as real and very soft. Of three sites it is on the one that is lowest at a charge of +2, by 0.26 and 1.75 eV in PBEsol. Its other charges were started only there, and on another site its levels may differ. Of the four sites that O has, only three were calculated.", "The defect's levels aren't settled, since the perfect crystal itself gains by the distortion that the defect sets off.", "What follows is what came out all the same, and none of it is settled. Started from the distortion around one of the defect's states, the perfect supercell falls by 0.35 eV in PBEsol, and each state's energy may hold a gain of that kind. As the Fermi level rises through the gap, the defect's charge goes from +2 to +1, then 0. (+2/+1) lies 3.87 eV above the valence-band top and 0.69 eV below the conduction-band bottom: its electron traps itself on a single Ta (one with 5 O neighbours). That comes from the closed shell's own orbital, counted from the band edge, which avoids the self-interaction that spreads such a carrier. This level moves with that edge, so HSE06's shift is no part of its depth. (+1/0) isn't settled: it comes out 4.45 eV above the valence-band top and 0.11 eV below the conduction-band bottom, but would move towards the trapped electron's level by as much as that one is too deep. The crossing (+2/0) doesn't depend on that, and lies 4.16 eV above the valence-band top.", "At a charge of +2, its nearest Ta (at first 1.86 Å away) moves about 0.3 Å outwards. At a charge of 0, its nearest Ta (at first 1.86 Å away) moves about 0.05 Å outwards. At a charge of +1 the defect has the trapped electron. 58% of its orbital is on one Ta, with 9% on one O nearby. The Ta's 5 bonds to O, of 1.84 to 2.03 Å, change by between −0.05 and +0.13 Å. The Ta moves 0.19 Å relative to those neighbours.", "Formation energy, not settled: −2.28 eV with the Fermi level in mid-gap (−6.83 eV at the valence-band top and 1.48 eV at the conduction-band bottom), under the conditions of growth that favour the defect most, with a chemical potential, counted from the element at 0 K, of −4.65 eV for O, in equilibrium with elemental Ta, solid LaTaO₄ from the Materials Project and solid La₃TaO₇ from the Materials Project. Under the conditions that favour it least, it costs 3.55 eV more. Where the energy is below zero, the defect would form until it had moved the Fermi level. These energies put the crystal 24 meV per atom above its competing phases of other formulas, which is within the functional's error, so it is taken as level with them, which narrows the chemical potentials' range or fixes them.", "At a charge of +1 the defect can capture a hole from the valence-band top, which frees 3.87 eV. Its luminescence isn't settled, since its levels aren't, so these numbers are only for information. The atoms then move, by 3.7 amu^½ Å in mass-weighted distance, and give 1.29 eV to phonons, so the emission peaks at 2.58 eV. Of that relaxation, 0.44 eV is the correction for the cell's size, mostly for the ions' polarisation beyond it. The motion and its forces are only those within the cell. By the forces that set off that motion, the phonons' mean energy is 59 meV, and so the Huang–Rhys factor is 22. That makes the band 0.65 eV wide at half its height in the cold, and 0.72 eV at 300 K. The two states' parabolas cross 1.3 eV up, which is the classical barrier to capture without light. Any error in HSE06's gap passes into these energies.", "At a charge of +1 at least one starting structure didn't settle, or rearranged the whole cell, and is left out. No run was made at a negative charge, since the search stops where PBEsol shows no level of the defect's own for more electrons, so such a state isn't ruled out."]}, "run_times": {"this_property": ["Our DFT code, r²SCAN single point (17 atoms, 40 k-points): 13 s on 4 vCPUs (AMD EPYC).", "Our DFT code, HSE06 single point with band energies (17 atoms, 25 k-points, bands at 7 k-points): 87 s on 16 vCPUs (AMD EPYC).", "Our DFT code, r²SCAN single point with band energies (17 atoms, 100 k-points, bands at 4 k-points): 25 s on 4 vCPUs (AMD EPYC).", "Our DFT code, r²SCAN DFPT Γ-point phonons, permittivity and Born charges with their ground state (17 atoms, 40 k-points, further k-points of its own for the field's response): 42 s on 16 vCPUs (AMD EPYC).", "pydefect, finite-size charge corrections, 11 runs: 2 to 4 s each on 4 vCPUs, summing to 32 s.", "Its runs, timed or not, include those on the perfect crystal, and any on an element, but not those behind its hull of competing phases."]}}